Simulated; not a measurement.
{"property": "hyperfine couplings of a paramagnetic defect, as ESR and ENDOR would see them", "host": "monoclinic HfO₂", "formula": "HfO2", "defect": "F on a site of O next to N on a site of O", "symbol": "F_O–N_O", "charge": -1, "spin_S": "1/2", "lies_on": "site 1 of O's 2 kinds (4 Hf at a mean 2.20 Å in the crystal) and site 2 of O's 2 kinds (3 Hf at a mean 2.08 Å in the crystal)", "method": "Every coupling is calculated by DFT, and not measured, in the plane-wave PAW program VASP 6.6.1 (a patched build), with the tensors as in Szász, Hornos, Marsman and Gali (Phys. Rev. B 88, 075202). Each is under its method's name: the screened hybrid HSE06; DD-PBE0, an unscreened hybrid with a share of 1/ε∞ = 0.22 of exact exchange (with ε∞ from r²SCAN in our DFT code); the meta-GGA r²SCAN; or the GGA PBEsol. With less exact exchange a trapped carrier tends to spread further. The cell has 144 sites, on r²SCAN's lattice from our DFT code, with the Γ point alone, a cutoff of 400 eV and the PAW files F, Hf_sv, N and O. The starting structure and the spin came from an earlier search over sites, shapes and spins, in r²SCAN and HSE06 in our DFT code. HSE06 relaxed it at that spin, aiming at forces under 0.05 eV/Å. Each method was then made self-consistent at that one structure and spin, from HSE06's orbitals. The contact term includes VASP's perturbative term for the core's polarisation at F, N and O, which VASP finds with a GGA's potential in every method. It leaves out the frozen core's polarisation at Hf. No quadrupole coupling is given for Hf, as the field gradient there depends too much on the PAW file or on spin–orbit coupling. The calculation is scalar-relativistic, with no spin–orbit coupling, and so has no g shift and no orbital term. It has no vibrations either. Nuclear spins, moments and abundances are from EasySpin's table, after Stone (IAEA INDC(NDS)-0658 and 0650).", "lab_check": "Couplings of a host's own d metal, or of a guest like it, with spin in its d shell are hardly checked, and may be as poor as those of other transition metals. For transition-metal guests' own nuclei, the method missed its check against 28 measured couplings: HSE06's median error in a coupling's size was 39%, with 8 within 30%. DD-PBE0's was 39%, r²SCAN's 51% and PBEsol's 48%. Even the 16 d³ and d⁵ ions of V to Fe, which have little orbital moment, were all too small in size in HSE06, by 30 to 57%. The 5 d⁷ and d⁸ ions of Co, Ni and Cu, whose orbital term is left out, were all too large, by 15 to 216%. For nuclei other than transition-metal guests' own, the method passed its check against 73 measured couplings of 45 centres: HSE06's median error in a coupling's size was 7%, with 65 within 30%. DD-PBE0's was 7%, r²SCAN's 10% and PBEsol's 19%. HSE06's median error in 16 measured quadrupole couplings' sizes was 8%, and 58 of 71 centres had the point group of their source's model. Signs weren't checked, and many of the measured values were read from abstracts or from others' tables. Another 8 measured centres have no finished calculation.", "known_error": "In tests in HSE06 on a few centres, the largest coupling of the atom with the most spin changed by up to 7% in a cell twice as large (5 centres, in SiC, AlN, Si₃N₄ and HfO₂), by up to 3% with a higher cutoff and finer grids (9 centres), and by under 1% when relaxed further (10). In the first two of those tests, weaker couplings changed by up to 11% and 6%. All of those were at the Γ point. For five more centres in smaller cells of InGaZnO₄, In₂O₃ and ZnO, three of them at a mean-value point, the higher cutoff and finer grids changed none by over 4%. In narrower gaps the spin reaches further, and the errors are larger: for Se⁺ in Si, in PBEsol, 512 sites on a mesh changed the nearest Si's coupling by about 20%, and a weaker one by over a factor of two. Each PAW file was tested on a few small radicals or free ions, against all-electron X2C in PySCF in the same functional, with the coupling's operator by our own code. Each isotope below has VASP's error in a for the worst test with s-like spin, and for the worst with pure p or d spin, whose a comes from polarisation alone, where there was such a test. Those errors are percentages of the all-electron HSE06 value, and a positive one lies on the side away from zero. With p or d spin, much of r²SCAN's and PBEsol's difference from HSE06 in a is this error in the core's treatment, so b and the atoms' spins compare the functionals more fairly. The field gradients weren't tested in that way. Quadrupole couplings of B, Zn, Ga, Ge and In may be somewhat off. Searching 61 defects again, with three times the random moves, found a lower state at 7 of their 183 stable charges (4%).", "definitions": "Couplings are for H = S·A·I, with the state's whole spin S, and include the sign of the isotope's magnetic moment. The isotropic part a is the contact term. The axial part b is half of the dipolar principal value of largest size, so an axial tensor has a + 2b along its axis and a − b across it. At g = 2, 28.0 MHz splits a line by 1 mT. Vzz is the electric field gradient's principal value of largest size, and η is |Vxx − Vyy|/|Vzz|. In the methods other than HSE06, b and Vzz are from the principal values whose axes lie nearest to HSE06's. An atom's spin is the net spin, in electrons, of all the space that is nearer to it than to any other atom, so a vacancy's is shared among its neighbours. The parts by angular momentum are those within its PAW sphere, which misses much of a diffuse orbital and can take in some of a neighbour's. Places are in Å from the defect's middle. They and the axes are in the Cartesian frame of the primitive cell below. A small v is a vacancy.", "notes": ["Spin lies in the d shell of Hf. Except in high-spin d⁵ and octahedral d³, the missing orbital term can change its couplings by up to a factor of three, or even their sign."], "structure_in_HSE06": {"in_words": "One F lies on a 3-fold site of O, with 3 Hf at 2.17 to 2.29 Å, 1 N at 2.53 Å and 5 O at 2.53 to 2.79 Å. One N lies on a 4-fold site of O, with 4 Hf at 2.11 to 2.19 Å, 1 F at 2.53 Å and 3 O at 2.62 to 2.71 Å. Those two atoms are 2.53 Å apart.", "atoms_as_element_x_y_z_spin": ["F 1.16 0.23 0.46 0.01", "N -1.16 -0.23 -0.46 0.00", "Hf 0.25 0.90 -1.53 0.01", "Hf -1.89 -1.67 -1.87 0.00", "Hf -0.22 -1.33 1.14 0.00", "Hf 2.92 1.48 0.66 0.28", "Hf -2.30 1.26 0.66 0.00", "O 2.03 1.97 -1.16 0.03", "O -0.79 -2.82 -0.26 0.00", "O -1.73 -0.17 2.16 0.00", "O 0.62 -0.57 2.97 0.00", "O -0.83 -0.14 -3.15 0.00", "O 1.59 -2.31 1.36 0.00", "O -0.76 2.47 -0.30 0.00", "O 1.52 2.76 1.49 0.06", "O 1.48 -0.60 -2.19 0.00", "O 3.44 -0.11 2.10 0.01", "O 3.86 -0.23 -0.52 0.01"]}, "spin_on_all_atoms_by_element": {"HSE06": {"F": 0.01, "Hf": 0.64, "N": 0.0, "O": 0.35}, "DD-PBE0": {"F": 0.01, "Hf": 0.63, "N": 0.0, "O": 0.35}, "r²SCAN": {"F": 0.01, "Hf": 0.64, "N": 0.0, "O": 0.35}, "PBEsol": {"F": 0.01, "Hf": 0.63, "N": 0.0, "O": 0.36}}, "isotopes": {"¹⁹F": {"I": "1/2", "γ/2π_MHz/T": 40.078, "natural_abundance_percent": 100.0, "tests_on_radicals": {"with s-like spin": {"all_electron_a_in_HSE06_MHz": 999, "VASP's_error_percent": {"HSE06": -1, "r²SCAN": 7, "PBEsol": 0}}, "with pure p spin": {"all_electron_a_in_HSE06_MHz": 153, "VASP's_error_percent": {"HSE06": 32, "r²SCAN": 205, "PBEsol": 59}}, "VASP's_error_in_b_in_HSE06_percent": 1}}, "¹⁴N": {"I": "1", "γ/2π_MHz/T": 3.078, "Q_barn": 0.02044, "natural_abundance_percent": 99.632, "tests_on_radicals": {"with s-like spin": {"all_electron_a_in_HSE06_MHz": 127, "VASP's_error_percent": {"HSE06": 2, "r²SCAN": 13, "PBEsol": 5}}, "with pure p spin": {"all_electron_a_in_HSE06_MHz": 26.2, "VASP's_error_percent": {"HSE06": 6, "r²SCAN": 67, "PBEsol": 22}}, "VASP's_error_in_b_in_HSE06_percent": 3}}, "¹⁷⁷Hf": {"I": "7/2", "γ/2π_MHz/T": 1.728, "Q_barn": 3.37, "natural_abundance_percent": 18.6, "tests_on_radicals": {"with pure d spin": "none", "with s-like spin": {"all_electron_a_in_HSE06_MHz": 511, "VASP's_error_percent": {"HSE06": 10, "r²SCAN": 10, "PBEsol": 12}}, "VASP's_error_in_b_in_HSE06_percent": -7}}, "¹⁷O": {"I": "5/2", "γ/2π_MHz/T": -5.774, "Q_barn": -0.0256, "natural_abundance_percent": 0.038, "tests_on_radicals": {"with s-like spin": {"all_electron_a_in_HSE06_MHz": -275, "VASP's_error_percent": {"HSE06": 3, "r²SCAN": 15, "PBEsol": 6}}, "with pure p spin": {"all_electron_a_in_HSE06_MHz": -58.8, "VASP's_error_percent": {"HSE06": 5, "r²SCAN": 69, "PBEsol": 19}}, "VASP's_error_in_b_in_HSE06_percent": 2}}}, "about_the_shells": "No symmetry was imposed on the runs. The approximate point group has those of the crystal's operations that keep the nearby atoms within 0.07 Å (0.2 Å in a flexible network, if its bonds match), and the main spins and their couplings within 15%, in HSE06 or on a mesh if one was run. Spins and tensors are averaged over it, since the supercell and its k-point often have less symmetry than the defect. Where they split like nuclei by more than that, the group found is too low. A shell is the nuclei of one element that lie about as far from the defect's middle and whose principal values match within about 5% of the largest, by symmetry or by chance. Its values are their mean, and its place, neighbours and axis are those of one of them. Only the defect's own atoms, those with the most spin and the most strongly coupled are given, and none that lies nearly as close to the defect's image in the next cell. The values are for one frozen structure, whose spin can be gathered on fewer atoms than ESR finds. A real centre that hops or tunnels between like distortions shows their average, and one on another of the host's sites may differ.", "approximate_point_group": "C1", "shells": [{"nucleus": "¹⁹F", "count": 1, "role": "the defect's own", "place_Å": "1.16 0.23 0.46", "from_the_nearest_atom_with_the_most_spin_Å": 2.17, "neighbours": "3 Hf at 2.17 to 2.29 Å", "spin_on_each_atom": {"HSE06": 0.01, "DD-PBE0": 0.01, "r²SCAN": 0.009, "PBEsol": 0.009}, "spin_in_its_sphere_in_HSE06": {"p": 0.001}, "isotropic_a_MHz": {"HSE06": 16.0, "DD-PBE0": 16.0, "r²SCAN": 20.3, "PBEsol": 11.7}, "core's_part_of_a_in_HSE06_MHz": -2.47, "axial_b_MHz": {"HSE06": 6.23, "DD-PBE0": 6.28, "r²SCAN": 6.35, "PBEsol": 6.06}, "principal_values_in_HSE06_MHz": [28.5, 10.5, 9.1], "axis_of_b_in_HSE06": "0.87 -0.49 -0.01"}, {"nucleus": "¹⁴N", "count": 1, "role": "the defect's own", "place_Å": "-1.16 -0.23 -0.46", "from_the_nearest_atom_with_the_most_spin_Å": 4.56, "neighbours": "4 Hf at 2.11 to 2.19 Å", "spin_on_each_atom": {"HSE06": 0.001, "DD-PBE0": 0.001, "r²SCAN": 0.001, "PBEsol": 0.002}, "isotropic_a_MHz": {"HSE06": 0.22, "DD-PBE0": 0.22, "r²SCAN": 0.26, "PBEsol": 0.21}, "core's_part_of_a_in_HSE06_MHz": -0.03, "axial_b_MHz": {"HSE06": 0.07, "DD-PBE0": 0.07, "r²SCAN": 0.09, "PBEsol": 0.11}, "principal_values_in_HSE06_MHz": [0.36, 0.17, 0.12], "axis_of_b_in_HSE06": "0.28 0.94 0.17", "quadrupole_coupling_eQVzz/h_MHz": {"HSE06": 0.41, "DD-PBE0": 0.42, "r²SCAN": 0.44, "PBEsol": 0.44}, "η_in_HSE06": 0.14}, {"nucleus": "¹⁷⁷Hf", "count": 1, "place_Å": "4.94 3.91 1.11", "from_the_nearest_atom_with_the_most_spin_Å": 3.19, "neighbours": "7 O at 2.07 to 2.24 Å", "spin_on_each_atom": {"HSE06": 0.174, "DD-PBE0": 0.172, "r²SCAN": 0.165, "PBEsol": 0.149}, "spin_in_its_sphere_in_HSE06": {"s": 0.001, "p": 0.003, "d": 0.144}, "isotropic_a_MHz": {"HSE06": -19.0, "DD-PBE0": -17.9, "r²SCAN": -25.7, "PBEsol": -10.7}, "axial_b_MHz": {"HSE06": 6.29, "DD-PBE0": 6.4, "r²SCAN": 5.41, "PBEsol": 5.8}, "principal_values_in_HSE06_MHz": [-26.4, -24.2, -6.41], "axis_of_b_in_HSE06": "0.97 0.21 0.08"}, {"nucleus": "¹⁷⁷Hf", "count": 1, "role": "the one with the most spin in HSE06", "place_Å": "2.92 1.48 0.66", "neighbours": "6 O at 2.07 to 2.28 Å and 1 F at 2.17 Å", "spin_on_each_atom": {"HSE06": 0.277, "DD-PBE0": 0.272, "r²SCAN": 0.258, "PBEsol": 0.22}, "spin_in_its_sphere_in_HSE06": {"s": 0.002, "p": 0.003, "d": 0.241}, "isotropic_a_MHz": {"HSE06": -12.6, "DD-PBE0": -10.3, "r²SCAN": -14.5}, "axial_b_MHz": {"HSE06": 7.49, "DD-PBE0": 7.61, "r²SCAN": 5.74, "PBEsol": 6.6}, "principal_values_in_HSE06_MHz": [-23.7, -16.4, 2.4], "axis_of_b_in_HSE06": "0.02 1.00 -0.08"}, {"nucleus": "¹⁷⁷Hf", "count": 1, "place_Å": "5.43 0.87 -1.52", "from_the_nearest_atom_with_the_most_spin_Å": 3.38, "neighbours": "7 O at 2.05 to 2.23 Å", "spin_on_each_atom": {"HSE06": 0.029, "DD-PBE0": 0.029, "r²SCAN": 0.032, "PBEsol": 0.037}, "spin_in_its_sphere_in_HSE06": {"s": 0.001, "d": 0.028}, "isotropic_a_MHz": {"HSE06": 17.7, "DD-PBE0": 17.8, "r²SCAN": 12.8, "PBEsol": 14.6}, "axial_b_MHz": {"HSE06": -0.97, "DD-PBE0": -1.0, "r²SCAN": -0.96, "PBEsol": -1.18}, "principal_values_in_HSE06_MHz": [18.8, 18.5, 15.7], "axis_of_b_in_HSE06": "-0.26 -0.59 0.76"}, {"nucleus": "¹⁷⁷Hf", "count": 1, "place_Å": "5.41 6.06 -1.49", "from_the_nearest_atom_with_the_most_spin_Å": 5.65, "neighbours": "7 O at 2.05 to 2.26 Å", "spin_on_each_atom": {"HSE06": 0.011, "DD-PBE0": 0.011, "r²SCAN": 0.013, "PBEsol": 0.016}, "spin_in_its_sphere_in_HSE06": {"s": 0.001, "d": 0.01}, "isotropic_a_MHz": {"HSE06": 18.1, "DD-PBE0": 18.5, "r²SCAN": 16.3, "PBEsol": 18.5}, "axial_b_MHz": {"HSE06": -0.46, "DD-PBE0": -0.47, "r²SCAN": -0.45, "PBEsol": -0.57}, "principal_values_in_HSE06_MHz": [18.8, 18.3, 17.2], "axis_of_b_in_HSE06": "0.57 0.02 0.82"}, {"nucleus": "¹⁷O", "count": 1, "place_Å": "4.53 2.41 -0.37", "from_the_nearest_atom_with_the_most_spin_Å": 2.13, "neighbours": "4 Hf at 2.12 to 2.29 Å", "spin_on_each_atom": {"HSE06": 0.089, "DD-PBE0": 0.089, "r²SCAN": 0.084, "PBEsol": 0.077}, "spin_in_its_sphere_in_HSE06": {"p": 0.021}, "isotropic_a_MHz": {"HSE06": -3.84, "DD-PBE0": -3.74, "r²SCAN": -9.19, "PBEsol": -0.82}, "core's_part_of_a_in_HSE06_MHz": 4.04, "axial_b_MHz": {"HSE06": -7.0, "DD-PBE0": -6.99, "r²SCAN": -6.83, "PBEsol": -5.99}, "principal_values_in_HSE06_MHz": [-17.8, 3.83, 2.49], "axis_of_b_in_HSE06": "0.70 -0.64 -0.31", "quadrupole_coupling_eQVzz/h_MHz": {"HSE06": 0.36, "DD-PBE0": 0.36, "r²SCAN": 0.31, "PBEsol": 0.28}, "η_in_HSE06": 0.62}, {"nucleus": "¹⁷⁷Hf", "count": 1, "place_Å": "4.55 0.88 3.73", "from_the_nearest_atom_with_the_most_spin_Å": 3.53, "neighbours": "7 O at 2.04 to 2.24 Å", "spin_on_each_atom": {"HSE06": 0.011, "DD-PBE0": 0.011, "r²SCAN": 0.013, "PBEsol": 0.016}, "spin_in_its_sphere_in_HSE06": {"d": 0.01}, "isotropic_a_MHz": {"HSE06": 11.2, "DD-PBE0": 11.3, "r²SCAN": 8.83, "PBEsol": 10.2}, "axial_b_MHz": {"HSE06": -0.35, "DD-PBE0": -0.35, "r²SCAN": -0.34, "PBEsol": -0.41}, "principal_values_in_HSE06_MHz": [11.7, 11.5, 10.6], "axis_of_b_in_HSE06": "0.45 0.73 0.51"}], "agreement_between_methods": {"about": "Each is against HSE06. The overlap is 1 − Σ|s − s′|/Σ(|s| + |s′|) over all atoms, and is 1 where their spins are the same. The counts and the mean are over the shells above that have a principal value of 5 MHz or more in HSE06, and the mean is of the changes' sizes, in the principal value whose axis lies nearest to that of HSE06's largest. DD-PBE0 has nearly HSE06's share of exact exchange in this host, so their agreement is little test.", "DD-PBE0": {"overlap_of_the_atoms'_spins": 0.99, "shells_with_the_same_sign_of_a": "7 of 7", "same_strongest_shell": true, "mean_change_in_the_largest_principal_value_percent": 2}, "r²SCAN": {"overlap_of_the_atoms'_spins": 0.96, "shells_with_the_same_sign_of_a": "7 of 7", "same_strongest_shell": true, "mean_change_in_the_largest_principal_value_percent": 17}, "PBEsol": {"overlap_of_the_atoms'_spins": 0.89, "shells_with_the_same_sign_of_a": "6 of 7", "same_strongest_shell": true, "mean_change_in_the_largest_principal_value_percent": 26}}, "host_crystal": {"space_group": "P2_1/c", "primitive_cell_Å": ["5.1136 0.0000 -0.0068", "0.0000 5.1816 0.0000", "-0.8647 0.0000 5.2237"], "supercell_matrix": [[-1, 2, -1], [1, 2, 1], [2, -1, -1]], "nearest_image_Å": 12.4}, "run_times": ["a rough start in PBEsol or PBEsol+U, an HSE06 relaxation, and the couplings in HSE06 and then in the three other methods, in VASP (144 atoms): 3,501 s on 16 vCPUs (Intel Xeon)."]}